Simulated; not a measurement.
{"formula": "Na3Tl2NbSe6", "space_group": "C2/m", "property": "relaxed structure and formation energy", "method": {"name": "r²SCAN+rVV10", "program": "our DFT code"}, "notes": ["A learned potential took the relaxation's first steps, and DFT finished it. No distortion of lower symmetry was looked for, except any that an order of spins or orbitals brings, so the crystal may be unstable against one.", "The values with spin–orbit coupling rest on a further run, with no atom moved. All the others leave it out. In our tests on six compounds, our DFT code and VASP differed by 0.01 eV per atom on average in the coupling's effect on the formation energy.", "The hull is built from a list of measured and predicted phases of these elements, in the same method. Most of those were relaxed by a learned potential and then loosely by DFT, which in a few left the potential's cell as it was.", "In our tests the cohesive energies of 22 transition metals missed by 0.4 eV per atom on average, and a compound carries its elements' errors in proportion.", "Without spin–orbit coupling, which lowers free atoms of Tl, Pb, Bi and Po, the cohesive energy is too high.", "The states at the Fermi level are averaged over about 0.1 eV.", "A label such as Na1 counts that element's sites, in the structure's order.", "The formation energy is relative to bcc Na, hcp Tl, bcc Nb and trigonal Se.", "Our list of phases has no other structure of this formula, so none was compared."], "values": {"formation_energy_eV_per_atom": -0.872, "energy_above_hull_meV_per_atom": 23, "cohesive_energy_eV_per_atom": 3.46, "band_gap_eV": 0.0, "states_at_fermi_level_per_eV_per_atom": 0.13, "unenhanced_sommerfeld_coefficient_mJ_per_K2_per_mol_of_atoms": 0.32, "density_g_per_cm3": 5.91, "volume_Å3_per_atom": 24.46, "magnetic_order": "none", "formation_energy_with_spin_orbit_eV_per_atom": -0.858, "band_gap_with_spin_orbit_eV": 0.0, "states_at_fermi_level_with_spin_orbit_per_eV_per_atom": 0.14, "dimensions_of_bonding": 3, "is_polar": false, "nearest_neighbours_Å": {"Nb–Se": 2.6, "Na–Se": 2.91, "Tl–Se": 2.92}, "neighbours": {"Na1": "6 Se (4 at 2.91 and 2 at 3.22 Å) [NaSe₆ octahedron, uneven bonds, angles 79 to 101°]", "Na2": "6 Se (2 at 2.93, 2 at 3.00 and 2 at 3.08 Å) [NaSe₆ octahedron, angles 77 to 97°]", "Tl": "6 Se (2 at 2.92 and 4 at 2.94 Å) [TlSe₆ octahedron, angles 78 to 96°]", "Nb": "6 Se (2 at 2.60 and 4 at 2.62 Å) [NbSe₆ octahedron]", "Se1": "1 Nb at 2.60 Å, 2 Tl at 2.92 Å and 3 Na (2 at 3.00 and 1 at 3.22 Å)", "Se2": "1 Nb at 2.62 Å, 3 Na (1 at 2.91, 1 at 2.93 and 1 at 3.08 Å) and 2 Tl at 2.94 Å"}, "shortest_distances_of_other_pairs_Å": {"Na–Na": 3.97}, "lowest_mixture_of_other_formulas": [{"formula": "Na3NbSe4", "space_group": "C2/m", "share_of_atoms": 0.667, "formation_energy_eV_per_atom": -1.157, "structure_is_by_analogy": true}, {"formula": "TlSe", "space_group": "I4/mcm", "share_of_atoms": 0.333, "formation_energy_eV_per_atom": -0.371, "structure_is_from": "the Materials Project"}], "energy_above_that_mixture_meV_per_atom": 23}, "structure": {"cell": {"a": 7.131, "b": 12.329, "c": 7.101, "beta": 109.89}, "sites": [["Na", "2a", 0, 0, 0], ["Na", "4g", 0, 0.3218, 0], ["Tl", "4h", 0, 0.1649, 0.5], ["Nb", "2d", 0, 0.5, 0.5], ["Se", "4i", 0.28, 0, 0.727], ["Se", "8j", 0.2251, 0.3498, 0.7272]], "relaxed_in": "r²SCAN+rVV10", "before_relaxation": {"source": "a calculated one from the Alexandria database", "space_group": "C2/m", "cell": {"a": 7.247, "b": 12.53, "c": 7.253, "beta": 109.97}, "sites": [["Na", "2a", 0, 0, 0], ["Na", "4g", 0, 0.3228, 0], ["Tl", "4h", 0, 0.1649, 0.5], ["Nb", "2d", 0, 0.5, 0.5], ["Se", "4i", 0.2824, 0, 0.7231], ["Se", "8j", 0.223, 0.3512, 0.7252]]}}, "notes_on_the_results": {"notes": ["Through its 6 Se, each Na shares edges with 6 Na, 4 Tl and 2 Nb, and corners with 4 Tl and 2 Nb. Through its 6 Se, Tl shares edges with 6 Na, 3 Tl and 3 Nb, and corners with 6 Na. Through its 6 Se, Nb shares edges with 6 Na and 6 Tl, and corners with 6 Na.", "No lower state came from starting with parallel or opposed spins. The first, coarse run had moments, which died in the relaxation.", "It has no gap, as the valence and conduction bands overlap, by at least 0.34 eV.", "With spin–orbit coupling it has no gap, as the valence and conduction bands overlap by at least 0.32 eV. Without it there is none, as they overlap by at least 0.34 eV. The two overlaps come from different k-points, so a change in them needn't all be the coupling's."], "on_the_method": {"known_error": "On compounds with a large volume per atom in our tests, it missed measured formation enthalpies by 0.06 eV per atom and volumes by 1.7% on average. Its competing phases and elements may have used any of our builds. Put on one zero, their energies agreed within 0.13 meV per atom in nine of ten, but about one magnetic run in fifty ended in another state."}}, "run_times": {"relaxation_and_ground_state": ["The learned potential PET-MAD, first guess at the structure, which DFT may not use (12 atoms): 11 s on 4 vCPUs (Intel Xeon).", "Our DFT code, r²SCAN+rVV10 single point (12 atoms, 36 k-points, spin-polarised): 24 s on 4 vCPUs (Intel Xeon).", "Our DFT code, r²SCAN+rVV10 single point, 15 runs: from 6 s (12 atoms, 150 k-points, light settings) to 37 s (24 atoms, 90 k-points, spin-polarised, light settings) on 16 vCPUs, summing to 4.3 min.", "Our DFT code, r²SCAN+rVV10 relaxation, 2 runs (12 atoms, 135 k-points, spin-polarised, 5 steps): 32 to 35 s each on 16 vCPUs (Intel Xeon).", "Our DFT code, r²SCAN+rVV10 single point with band energies, 2 runs (12 atoms, 180 k-points): 11 s (bands at 37 k-points) and 24 s (bands at 260 k-points) on 16 vCPUs (Intel Xeon).", "Our DFT code, r²SCAN+rVV10 single point with density of states (12 atoms, 4×4×4 k-mesh, 8×8×8 k-mesh for the density of states): 23 s on 16 vCPUs (Intel Xeon).", "Our DFT code, r²SCAN+rVV10+SOC single point with density of states (12 atoms, 4×4×4 k-mesh, 8×8×8 k-mesh for the density of states): 5.7 min on 16 vCPUs (Intel Xeon).", "Our DFT code, r²SCAN+rVV10+SOC single point with band energies (12 atoms, 4×4×4 k-mesh, bands at 14 k-points): 13 s on 16 vCPUs (Intel Xeon).", "Together these used 3.3 vCPU-hours."]}}